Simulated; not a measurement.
{"formula": "CaAu4In", "space_group": "Cmcm", "property": "relaxed structure and formation energy", "method": {"name": "r²SCAN", "program": "dft", "known_error": "On alloys and other crystals with few anions or none in our tests, it missed measured formation enthalpies by 0.05 eV per atom and volumes by 1.5% on average. Its competing phases and elements may have used any of our builds. Put on one zero, their energies agreed within 0.13 meV per atom in nine of ten, but about one magnetic run in fifty ended in another state."}, "notes": ["A learned potential took the relaxation's first steps, and DFT finished it. No distortion of lower symmetry was looked for, except any that an order of spins or orbitals brings, so the crystal may be unstable against one.", "The values with spin–orbit coupling rest on a further run, with no atom moved. All the others leave it out.", "The hull is built from a list of measured and predicted phases of these elements, in the same method. Most of those were relaxed by a learned potential and then loosely by DFT, which in a few left the potential's cell as it was.", "In our tests the cohesive energies of 22 transition metals missed by 0.4 eV per atom on average, and a compound carries its elements' errors in proportion.", "The states at the Fermi level are averaged over about 0.1 eV.", "A label such as Au1 counts that element's sites, in the structure's order.", "The formation energy is relative to fcc Ca, fcc Au and tetragonal In."], "values": {"formation_energy_eV_per_atom": -0.478, "energy_above_hull_meV_per_atom": 44, "cohesive_energy_eV_per_atom": 3.51, "band_gap_eV": 0.0, "states_at_fermi_level_per_eV_per_atom": 0.31, "unenhanced_sommerfeld_coefficient_mJ_per_K2_per_mol_of_atoms": 0.72, "density_g_per_cm3": 12.48, "volume_Å3_per_atom": 20.9, "magnetic_order": "none", "formation_energy_with_spin_orbit_eV_per_atom": -0.478, "band_gap_with_spin_orbit_eV": 0.0, "states_at_fermi_level_with_spin_orbit_per_eV_per_atom": 0.31, "dimensions_of_bonding": 3, "is_polar": false, "nearest_neighbours_Å": {"Au–In": 2.75, "Au–Au": 2.77, "Ca–Au": 2.98}, "neighbours": {"Ca": "11 Au at 2.98 to 3.42 Å and 2 In at 3.60 Å", "Au1": "8 Au (2 at 2.87, 4 at 2.90 and 2 at 3.37 Å) and 4 Ca at 3.18 Å [cuboctahedron]", "Au2": "8 Au (4 at 2.90 and 4 at 2.96 Å), 3 Ca (1 at 2.98 and 2 at 3.42 Å) and 1 In at 3.21 Å [cuboctahedron]", "Au3": "3 In (1 at 2.75 and 2 at 2.91 Å), 4 Au (1 at 2.77, 1 at 2.87 and 2 at 2.96 Å) and 2 Ca at 3.03 Å", "In": "7 Au (2 at 2.75, 4 at 2.91 and 1 at 3.21 Å) and 2 Ca at 3.60 Å"}, "shortest_distances_of_other_pairs_Å": {"In–In": 3.95}, "lowest_mixture_of_other_formulas": [{"formula": "CaAu5In", "space_group": "I-4m2", "share_of_atoms": 0.648, "formation_energy_eV_per_atom": -0.465, "structure_is_by_analogy": true}, {"formula": "Ca4Au10In3", "space_group": "Cmce", "share_of_atoms": 0.315, "formation_energy_eV_per_atom": -0.668, "structure_is_from": "the Materials Project"}, {"formula": "AuIn", "space_group": "Cmcm", "share_of_atoms": 0.037, "formation_energy_eV_per_atom": -0.28, "structure_is_from": "our own calculations"}], "energy_above_that_mixture_meV_per_atom": 44}, "structure": {"cell": {"a": 4.055, "b": 18.335, "c": 6.746}, "sites": [["Ca", "4c", 0, 0.403, 0.25], ["Au", "4a", 0, 0, 0], ["Au", "4c", 0, 0.5657, 0.25], ["Au", "8f", 0, 0.1554, 0.0445], ["In", "4c", 0, 0.741, 0.25]], "relaxed_in": "r²SCAN", "before_relaxation": {"source": "a calculated one from the Alexandria database", "space_group": "Cmcm", "cell": {"a": 4.1, "b": 18.743, "c": 6.72}, "sites": [["Ca", "4c", 0, 0.4048, 0.25], ["Au", "4a", 0, 0, 0], ["Au", "4c", 0, 0.5662, 0.25], ["Au", "8f", 0, 0.1552, 0.0413], ["In", "4c", 0, 0.7394, 0.25]]}}, "notes_on_the_results": {"notes": ["Another structure of this formula, one built by analogy in space group F-43m, lies 34 meV per atom above the crystal.", "No lower state came from starting with parallel spins."]}, "run_times": {"relaxation_and_ground_state": ["The learned potential PET-MAD, first guess at the structure, which DFT may not use (12 atoms): 10 s on 4 vCPUs (Intel Xeon).", "r²SCAN single point, 4 runs (12 atoms): from 18 s (120 k-points, light settings) to 32 s (120 k-points, spin-polarised, light settings) on 4 vCPUs, summing to 92 s.", "r²SCAN single point (12 atoms, 360 k-points): 9 s on 16 vCPUs (AMD EPYC).", "r²SCAN relaxation, 2 runs (12 atoms, 5 steps): 18 s (162 k-points) and 45 s (360 k-points) on 16 vCPUs (Intel Xeon).", "r²SCAN single point with band energies (12 atoms, 200 k-points, bands at 168 k-points): 13 s on 16 vCPUs (AMD EPYC).", "r²SCAN single point with density of states (12 atoms, 135 k-points, 1,080-point k-mesh for the density of states): 24 s on 16 vCPUs (Intel Xeon).", "r²SCAN+SOC single point with density of states (12 atoms, 135 k-points, 1,080-point k-mesh for the density of states): 2.9 min on 16 vCPUs (Intel Xeon).", "Together these used 81 vCPU-minutes."]}}